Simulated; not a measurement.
{"material": "amorphous Si₆₁Al₂₅B₁₄ oxide", "family": "silicate glasses and oxynitrides", "design": {"base": "Si", "second": "Al", "second_percent": 25, "third": "B", "third_percent": 14, "fourth": null, "fourth_percent": 0, "nitrogen": 0}, "nominal_atomic_percent": {"Al": 8.91, "B": 4.99, "O": 64.35, "Si": 21.75}, "method": "One cell of this glass, which learned potentials quenched from the melt and DFT then relaxed. One cell's values scatter about the glass's. Springs kept the hot anions from pairing. So fast a quench leaves more disorder than a real glass has, and the composition may really crystallise or unmix. VASP then calculated the cells in r²SCAN+rVV10 at one k-point, without spin. A cell counts as relaxed if no force is over 0.15 eV/Å. A learned potential proposes how the ions follow a strain or a field, and directions in which it slides are pinned. That can leave one cell's modulus a fifth too high. The moduli are Voigt's averages, an upper bound. Neighbours are counted within 1.32 times the cation's usual distance to its three nearest anions, and their means are over the cations. The mean bond length averages each kind of bond's median. The formation energy is from the elements' crystals and molecules, whose runs had their own cutoff and k-meshes, with no correction. The electrons' responses are plain r²SCAN's. The spectrum is of independent electrons on a finer mesh, with the empty bands raised by HSE06's shift. Tauc's line is fitted where α is 30,000 to 200,000 per cm, and no gap is given where it ends well below the cells' lowest transitions. The index is at 633 nm, from ε∞ in a finite field, with that spectrum's dispersion.", "check_against_measurements": {"summary": "Against measurements on dense films and bulk glasses of oxides and oxynitrides, this method's mean error, and its root-mean-square error in a change, were: density 1% low and 5% (45 cases); Young's modulus 18% low and 21% (29 cases); index 1% high and 3% (34 cases); dielectric constant κ 3% low and 37% (76 cases); Tauc gap 13% low and 23% (31 cases, and 1 with no value). Over amorphous materials of all sorts, they were 1% high and 2% for 50 bond lengths, and 1% high and 13% for 53 coordination numbers. No formation energy or thermal conductivity was compared.", "properties": {"density": {"bar": "met", "least_change_taken_as_resolved": "12%"}, "Young's modulus": {"bar": "missed, with an error in a change of 21% (23% among films), against a bar of 11% and 64% for predicting no change", "least_change_taken_as_resolved": "26%"}, "refractive index": {"bar": "missed, with an error in a change of 4.1% among films, against a bar of 3.5% and 19% for predicting no change", "least_change_taken_as_resolved": "7%"}, "dielectric constant κ": {"bar": "missed, with an error in a change of 37% (45% among films), against a bar of 15% and 90% for predicting no change", "least_change_taken_as_resolved": "57%"}, "Tauc gap": {"bar": "missed, with an error in a change of 23%, against a bar of 9% and 39% for predicting no change", "least_change_taken_as_resolved": "26%"}, "mean bond length": {"bar": "missed, with an error in a change of 2.7% among films, against a bar of 2% and 22% for predicting no change", "least_change_taken_as_resolved": "4%"}, "mean coordination number": {"bar": "missed, with an error in a change of 13% (15% among films), against a bar of 10% and 69% for predicting no change", "least_change_taken_as_resolved": "17%"}}}, "atoms_in_the_cell": {"Al": 9, "B": 5, "O": 65, "Si": 22}, "density_g_per_cm3": 2.194, "youngs_modulus_gpa": 57.55, "mean_coordination": 3.917, "mean_bond_length_angstrom": 1.636, "formation_energy_ev_per_atom": -2.916, "bulk_modulus_gpa": 35.583, "shear_modulus_gpa": 23.386, "failures": [], "structure_from_the_learned_potential": {"cubic_cell_side_angstrom": 11.412, "positions_angstrom": {"Al": [[2.728, 6.021, 6.768], [7.946, 4.907, 1.375], [6.029, 1.444, 6.907], [1.067, 9.7, 4.933], [0.74, 1.668, 4.072], [6.271, 4.903, 10.657], [6.837, 2.41, 0.579], [4.829, 8.769, 9.209], [2.139, 3.474, 5.921]], "B": [[7.732, 7.563, 6.144], [11.025, 8.169, 6.863], [5.763, 1.28, 3.296], [5.938, 6.937, 1.455], [9.304, 1.048, 1.259]], "O": [[0.335, 11.214, 4.164], [5.846, 4.633, 4.793], [1.301, 5.154, 5.939], [10.318, 4.239, 6.218], [0.284, 9.841, 1.81], [4.625, 7.154, 1.243], [0.318, 11.406, 7.41], [10.955, 6.796, 6.853], [6.676, 6.05, 0.704], [5.28, 11.397, 3.46], [6.585, 7.584, 2.469], [1.247, 0.419, 11.382], [2.124, 2.517, 4.509], [10.683, 2.498, 4.284], [5.24, 3.44, 0.042], [9.773, 0.176, 2.26], [4.015, 1.284, 10.664], [3.82, 8.437, 10.5], [8.273, 3.553, 4.818], [9.236, 10.774, 7.623], [3.093, 0.144, 1.906], [2.586, 6.165, 11.124], [10.705, 6.041, 4.284], [11.198, 8.9, 5.752], [7.321, 9.588, 3.944], [5.483, 1.601, 1.943], [5.544, 5.766, 7.212], [3.844, 9.457, 7.803], [4.808, 5.619, 9.972], [3.29, 7.515, 6.11], [6.124, 7.849, 8.695], [9.223, 7.937, 2.991], [2.296, 8.316, 1.163], [1.609, 2.413, 7.181], [3.596, 4.517, 6.188], [7.641, 7.121, 4.848], [2.51, 0.322, 8.635], [5.162, 9.459, 5.543], [0.082, 7.175, 2.026], [10.117, 1.234, 0.132], [9.405, 5.515, 2.011], [2.685, 2.575, 0.938], [6.991, 3.977, 2.518], [10.788, 10.747, 9.804], [8.149, 1.63, 1.478], [5.68, 3.089, 6.873], [4.603, 0.524, 7.058], [4.988, 10.7, 9.421], [0.329, 1.708, 9.383], [7.155, 0.007, 5.928], [5.203, 10.713, 0.622], [0.783, 1.184, 2.288], [7.256, 5.43, 9.309], [10.947, 8.818, 8.08], [7.649, 3.882, 11.403], [7.353, 1.259, 8.003], [2.557, 10.085, 5.728], [7.935, 6.696, 7.148], [2.601, 5.894, 8.463], [1.579, 8.639, 3.678], [2.992, 3.752, 10.039], [7.547, 8.899, 6.429], [9.34, 1.67, 6.314], [6.24, 2.085, 4.238], [6.624, 1.136, 10.755]], "Si": [[3.764, 2.848, 11.12], [3.88, 11.099, 8.167], [1.208, 1.195, 8.104], [3.348, 7.482, 0.281], [3.702, 9.054, 6.135], [6.731, 9.877, 5.427], [7.705, 8.061, 3.514], [11.263, 11.157, 2.569], [5.248, 4.491, 6.294], [8.401, 0.577, 7.03], [9.659, 2.989, 5.403], [3.238, 5.378, 9.84], [11.104, 5.59, 5.784], [11.267, 0.687, 10.561], [6.711, 6.415, 8.205], [10.206, 6.624, 2.834], [5.312, 0.296, 10.711], [10.699, 10.409, 8.215], [2.023, 1.13, 1.177], [6.875, 3.634, 4.055], [1.084, 8.433, 2.189], [4.689, 0.077, 1.925]]}}, "structure_relaxed_by_dft": {"cubic_cell_side_angstrom": 11.394, "positions_angstrom": {"Al": [[2.707, 6.01, 6.741], [7.938, 4.892, 1.364], [6.004, 1.437, 6.889], [1.069, 9.698, 4.935], [0.755, 1.664, 4.077], [6.274, 4.888, 10.633], [6.83, 2.4, 0.566], [4.832, 8.752, 9.183], [2.145, 3.465, 5.905]], "B": [[7.727, 7.554, 6.125], [11.01, 8.158, 6.86], [5.751, 1.279, 3.294], [5.933, 6.926, 1.441], [9.274, 1.05, 1.278]], "O": [[0.34, 11.204, 4.169], [5.839, 4.634, 4.784], [1.292, 5.132, 5.925], [10.281, 4.233, 6.24], [0.274, 9.827, 1.807], [4.619, 7.153, 1.236], [0.301, 11.393, 7.4], [10.941, 6.784, 6.852], [6.664, 6.028, 0.693], [5.262, 11.372, 3.465], [6.59, 7.573, 2.451], [1.236, 0.427, 11.364], [2.153, 2.499, 4.498], [10.687, 2.502, 4.302], [5.243, 3.425, 0.029], [9.752, 0.181, 2.277], [4.022, 1.27, 10.637], [3.814, 8.413, 10.463], [8.269, 3.553, 4.798], [9.198, 10.753, 7.624], [3.077, 0.145, 1.904], [2.59, 6.138, 11.109], [10.675, 6.022, 4.292], [11.186, 8.889, 5.744], [7.319, 9.586, 3.928], [5.468, 1.594, 1.934], [5.548, 5.771, 7.192], [3.841, 9.43, 7.785], [4.809, 5.605, 9.949], [3.265, 7.503, 6.084], [6.144, 7.848, 8.676], [9.23, 7.943, 2.991], [2.293, 8.31, 1.147], [1.61, 2.406, 7.164], [3.587, 4.517, 6.175], [7.633, 7.113, 4.826], [2.491, 0.308, 8.635], [5.154, 9.433, 5.525], [0.106, 7.155, 2.049], [10.085, 1.235, 0.148], [9.381, 5.515, 2.017], [2.692, 2.571, 0.929], [6.976, 3.981, 2.508], [10.752, 10.741, 9.799], [8.12, 1.639, 1.506], [5.66, 3.085, 6.862], [4.581, 0.517, 7.046], [4.984, 10.668, 9.399], [0.319, 1.72, 9.371], [7.122, 0.016, 5.926], [5.193, 10.677, 0.627], [0.777, 1.191, 2.293], [7.259, 5.411, 9.286], [10.926, 8.809, 8.076], [7.651, 3.864, 11.377], [7.317, 1.265, 8.004], [2.554, 10.09, 5.734], [7.944, 6.686, 7.129], [2.6, 5.889, 8.439], [1.605, 8.66, 3.669], [2.999, 3.731, 9.994], [7.542, 8.892, 6.408], [9.311, 1.67, 6.316], [6.231, 2.086, 4.232], [6.631, 1.107, 10.747]], "Si": [[3.765, 2.835, 11.087], [3.861, 11.073, 8.156], [1.198, 1.194, 8.095], [3.342, 7.47, 0.271], [3.691, 9.039, 6.12], [6.718, 9.869, 5.41], [7.703, 8.057, 3.495], [11.242, 11.141, 2.578], [5.238, 4.491, 6.284], [8.371, 0.58, 7.034], [9.642, 2.984, 5.409], [3.237, 5.362, 9.813], [11.077, 5.572, 5.791], [11.233, 0.701, 10.549], [6.72, 6.406, 8.188], [10.197, 6.614, 2.841], [5.314, 0.272, 10.691], [10.666, 10.397, 8.212], [2.01, 1.134, 1.177], [6.865, 3.633, 4.045], [1.094, 8.429, 2.186], [4.674, 0.068, 1.926]]}}, "run_times": ["melt and quench on the learned potential PET-MAD-S 1.6 (with VASP's single points, to correct its pressure), 6 runs (101 atoms): 3,156 to 5,636 s each on 4 vCPUs (AMD EPYC, Intel Xeon).", "r²SCAN+rVV10 relaxation in VASP, 6 runs (101 atoms): 254 to 665 s each on 16 vCPUs (AMD EPYC).", "r²SCAN response to a field in VASP, 4 runs (101 atoms): 656 to 2,506 s each on 16 vCPUs (AMD EPYC, Intel Xeon).", "r²SCAN+rVV10 force constants in VASP, 4 runs (101 atoms): 476 to 763 s each on 16 vCPUs (AMD EPYC).", "r²SCAN+rVV10 elastic constants in VASP, 6 runs (101 atoms): 714 to 1,279 s each on 16 vCPUs (AMD EPYC, Intel Xeon).", "HSE06 levels in VASP, 4 runs (101 atoms): 89 to 156 s each on 16 vCPUs (AMD EPYC, Intel Xeon).", "r²SCAN optical spectrum in VASP, 4 runs (101 atoms): 454 to 1,064 s each on 16 vCPUs (AMD EPYC).", "r²SCAN response to a field in VASP (again, by damped steps, as the Born charges had missed their sum rule) (101 atoms): 2,555 s on 16 vCPUs (AMD EPYC)."]}